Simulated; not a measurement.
{"material": "amorphous SiO₂/largely crystalline HfO₂ with an oxide layer of 75% Be and 25% Ca", "family": "dipole layers between amorphous silica and largely crystalline hafnia", "design": {"dopant": "Be", "codopant": "Ca", "share": 25}, "added_cations_1e14_per_cm2": {"Be": 5.44, "Ca": 1.81}, "method": "Learned potentials made this structure. NEP89 quenched the two films, and PET-MAD relaxed them, and then, with every mass set to 25 u, melted the middle of the stack at 5000 K, held it at 3200 K for 4.5 ps, cooled it to 1400 K in 9 ps and then to 100 K, and relaxed it. r²SCAN at 500 eV (PAW, Γ point, dipole correction) then relaxed it for up to 12 steps, towards 0.12 eV/Å. Atoms tagged 0 stayed where the potentials put them, and those tagged 2 moved as one body. The undoped stacks' and crystalline oxides' values were calculated beforehand in the DFT code, with the same PAW files. A threshold shift is the vacuum step of a blank, which is the same stack with a layer of HfO₂, less this stack's.", "check_against_measurements": "This method missed its check: for six elements, differences between mean shifts were 0.32 V off, where 0.25 was allowed and predicting no change gives 0.44. That supports a large change's direction, and not its size. The other quantities are unchecked. No measured shift was compared for Be. No measured shift was compared for Ca.", "limits": "There is no silicon channel, gate metal or fixed charge, and the layer was put at the interface by hand. The potentials have no explicit long-range electrostatics. PET-MAD's energies favour large dipoles more than r²SCAN's do, so it probably exaggerates differences between layers. The slab's free faces can set its gap. The melt's height is fixed by an assumed volume for each oxide, which the added thickness mostly repeats.", "note": "This is one small glass. Its step scatters from glass to glass by 0.6 to 1.2 V, depending on the layer, so only the mean of many is a prediction. A state's shares are as the DFT code divides it among the atoms, and another division would give other shares.", "zero_of_the_shifts": "The blank only adds HfO₂ to HfO₂, which should shift nothing, yet its vacuum step lies 0.26 ± 0.05 V from that of the stack with no layer, for an unknown cause. So the zero of these shifts is unsure by about that much, and those from the blank were mostly more negative than the measured ones. This layer's mean shift is negative from the blank and positive from the stack with no layer, so the calculation doesn't show which way it moves a threshold.", "threshold_shift_of_all_cells_V": {"mean": -0.222, "standard_error": 0.069, "cells": 128, "mean_from_the_stack_with_no_layer": 0.042}, "r2SCAN": {"vacuum_step_hafnia_less_silica_eV": 0.178, "slab_gap_eV": 4.114, "highest_filled_state_shares": {"O": 0.96, "Si": 0.0, "Hf": 0.04, "Be": 0.0, "Ca": 0.0}, "lowest_empty_state_shares": {"O": 0.69, "Si": 0.26, "Hf": 0.03, "Be": 0.01, "Ca": 0.02}, "threshold_shift_V": -1.606, "largest_force_left_eV_per_angstrom": 0.093, "dopants": {"Be": {"effective_coordination_number": 3.17, "oxygen_bond_angstrom": 1.566, "share_of_its_oxygens_on_Si": 0.24, "share_of_its_oxygens_on_Hf": 0.82}, "Ca": {"effective_coordination_number": 5.03, "oxygen_bond_angstrom": 2.334, "share_of_its_oxygens_on_Si": 0.67, "share_of_its_oxygens_on_Hf": 0.44}}, "Si_O_Si_bridges": 43, "oxygens_on_one_Si": 10, "O_O_bonds": 0}, "structure_from_the_learned_potentials": {"cell_angstrom": [10.5, 10.5, 28.0], "elements": "O Si Si Si O O O Si O O O Si Si O Si O Si Si Si O Si O O Si O O O Si Si O O O O O Si O O Si O O Si O O O O Si O O Si O O O O Si O Si O O O Si Si O O Si O O O O O O O O O O O O O O O Hf O O O Hf O O O Hf O O Hf O Hf O O O O Hf O O O Hf O O Hf O O Hf Hf Hf O O O Hf O Hf O O O O O Hf Hf Hf Hf O O O Hf Hf O O Hf O O O Hf Hf Hf O Hf O O O O O O O O Be O O Ca Be Be Be Be Ca Be O", "tags": "0011110000011011100100011010011000111010011111001101010011111000110111101221211111121212122121112112222112212112212122121212211112221222112122211111111111111111", "positions_angstrom": [[3.377, 3.662, 5.97], [4.443, 4.417, 6.954], [7.261, 6.694, 9.108], [7.42, 7.142, 14.537], [8.385, 6.48, 15.706], [1.778, 10.032, 15.088], [4.053, 10.207, 8.419], [3.452, 9.07, 7.416], [10.32, 10.194, 5.784], [0.429, 7.787, 7.067], [9.6, 4.135, 7.282], [4.114, 8.4, 12.36], [3.806, 10.124, 10.056], [0.727, 4.237, 5.326], [6.344, 3.026, 12.078], [2.388, 0.148, 10.691], [2.382, 8.488, 14.94], [1.226, 7.245, 8.415], [0.24, 4.218, 8.4], [5.572, 3.704, 13.32], [5.361, 7.169, 6.898], [0.87, 9.965, 8.239], [9.397, 2.346, 5.293], [8.606, 9.124, 10.551], [0.593, 1.69, 9.822], [4.699, 8.564, 6.512], [7.414, 6.232, 13.177], [9.644, 3.925, 5.695], [10.428, 0.563, 8.914], [3.516, 8.184, 16.076], [9.247, 10.323, 9.676], [4.219, 6.012, 6.831], [7.773, 5.666, 7.926], [6.551, 6.678, 5.906], [1.788, 1.68, 10.913], [5.579, 3.188, 10.658], [10.37, 4.368, 10.008], [0.819, 9.331, 6.738], [6.667, 1.436, 12.389], [2.749, 7.837, 8.254], [1.814, 3.294, 6.173], [8.297, 7.878, 9.54], [1.055, 1.705, 12.319], [2.887, 8.833, 13.338], [7.8, 3.85, 12.041], [3.061, 5.596, 12.221], [6.019, 4.172, 6.561], [0.948, 5.666, 8.512], [6.048, 0.043, 11.781], [4.983, 0.527, 10.668], [9.992, 1.498, 7.66], [9.47, 8.93, 11.908], [1.41, 1.772, 5.763], [4.138, 3.69, 10.075], [2.364, 9.515, 6.288], [7.235, 5.285, 6.416], [4.105, 6.81, 12.564], [2.952, 2.659, 10.435], [0.535, 7.415, 9.924], [0.272, 5.91, 10.694], [7.925, 5.51, 11.833], [4.112, 3.984, 8.479], [5.928, 7.349, 8.426], [10.37, 1.303, 6.079], [7.031, 5.875, 10.506], [1.54, 5.879, 11.702], [1.483, 3.366, 7.771], [7.193, 9.698, 11.061], [3.872, 8.654, 10.759], [9.441, 6.006, 11.614], [3.793, 5.003, 10.912], [8.346, 4.826, 5.3], [7.942, 1.377, 18.929], [3.368, 5.346, 20.89], [10.367, 0.096, 20.886], [3.516, 2.028, 13.557], [6.867, 7.874, 20.699], [5.357, 0.966, 19.114], [4.812, 6.254, 18.593], [0.208, 9.882, 18.56], [4.806, 9.195, 18.12], [3.054, 5.564, 16.758], [1.81, 3.032, 15.754], [10.368, 3.872, 22.275], [1.546, 0.794, 19.172], [8.616, 2.579, 22.647], [4.502, 3.581, 15.499], [1.618, 1.209, 21.169], [7.142, 10.419, 16.689], [5.117, 7.831, 22.655], [3.368, 3.871, 22.272], [8.736, 2.283, 15.415], [5.119, 1.208, 21.169], [0.048, 5.478, 16.814], [8.788, 9.243, 18.985], [3.138, 1.55, 17.269], [3.366, 2.62, 20.686], [8.944, 0.274, 15.856], [1.499, 7.149, 14.836], [1.621, 5.019, 22.706], [3.368, 0.093, 20.883], [8.618, 6.464, 21.186], [1.617, 2.578, 22.64], [5.808, 3.434, 18.31], [1.519, 5.071, 15.345], [8.618, 10.275, 22.703], [10.368, 5.348, 20.894], [5.477, 8.985, 16.165], [10.367, 9.128, 22.282], [8.886, 4.286, 15.997], [6.942, 8.102, 17.543], [5.118, 2.578, 22.641], [10.36, 2.624, 20.688], [8.785, 7.506, 17.488], [5.118, 5.018, 22.705], [3.125, 7.156, 18.054], [10.359, 7.875, 20.7], [8.615, 7.832, 22.661], [9.533, 0.13, 13.898], [6.866, 2.622, 20.687], [5.34, 9.42, 12.752], [8.617, 1.212, 21.172], [6.907, 9.901, 18.715], [5.12, 6.46, 21.183], [6.869, 3.871, 22.274], [8.949, 6.26, 18.984], [5.913, 7.347, 15.064], [1.535, 3.541, 18.406], [3.055, 1.216, 15.216], [3.368, 9.127, 22.278], [6.87, 5.347, 20.891], [1.619, 10.274, 22.7], [0.16, 4.795, 18.733], [5.117, 10.274, 22.701], [1.615, 7.832, 22.653], [8.62, 5.02, 22.707], [5.098, 4.719, 17.167], [3.418, 0.165, 18.628], [6.868, 9.126, 22.281], [1.562, 6.357, 19.05], [1.618, 6.461, 21.183], [6.869, 0.094, 20.886], [3.365, 7.872, 20.698], [9.165, 3.56, 17.886], [2.898, 4.712, 13.577], [9.969, 9.026, 16.754], [10.219, 4.426, 14.478], [2.082, 9.042, 18.25], [8.001, 8.646, 14.292], [2.076, 2.742, 17.276], [6.802, 4.475, 15.863], [4.653, 0.073, 15.401], [0.956, 9.988, 12.742], [3.936, 3.464, 13.925], [8.877, 9.36, 13.3], [5.869, 3.81, 14.853], [9.094, 2.05, 18.131], [9.738, 2.533, 13.342], [6.53, 2.333, 19.089], [10.016, 0.973, 17.456]]}, "structure_after_r2SCAN": {"cell_angstrom": [10.5, 10.5, 28.0], "elements": "O Si Si Si O O O Si O O O Si Si O Si O Si Si Si O Si O O Si O O O Si Si O O O O O Si O O Si O O Si O O O O Si O O Si O O O O Si O Si O O O Si Si O O Si O O O O O O O O O O O O O O O Hf O O O Hf O O O Hf O O Hf O Hf O O O O Hf O O O Hf O O Hf O O Hf Hf Hf O O O Hf O Hf O O O O O Hf Hf Hf Hf O O O Hf Hf O O Hf O O O Hf Hf Hf O Hf O O O O O O O O Be O O Ca Be Be Be Be Ca Be O", "tags": "0011110000011011100100011010011000111010011111001101010011111000110111101221211111121212122121112112222112212112212122121212211112221222112122211111111111111111", "positions_angstrom": [[3.377, 3.662, 5.97], [4.443, 4.417, 6.954], [7.26, 6.696, 9.089], [7.3, 7.17, 14.407], [8.274, 6.524, 15.559], [1.696, 10.06, 14.904], [4.053, 10.207, 8.419], [3.452, 9.07, 7.416], [10.32, 10.194, 5.784], [0.429, 7.787, 7.067], [9.6, 4.135, 7.282], [4.115, 8.402, 12.298], [3.8, 10.133, 10.044], [0.727, 4.237, 5.326], [6.347, 3.015, 12.015], [2.377, 0.136, 10.664], [2.282, 8.512, 14.79], [1.226, 7.245, 8.415], [0.24, 4.218, 8.4], [5.568, 3.709, 13.231], [5.361, 7.169, 6.898], [0.87, 9.965, 8.239], [9.397, 2.346, 5.293], [8.567, 9.123, 10.484], [0.581, 1.681, 9.835], [4.699, 8.564, 6.512], [7.346, 6.22, 13.082], [9.644, 3.925, 5.695], [10.428, 0.563, 8.914], [3.408, 8.194, 15.915], [9.218, 10.329, 9.63], [4.219, 6.012, 6.831], [7.773, 5.666, 7.926], [6.551, 6.678, 5.906], [1.791, 1.669, 10.923], [5.582, 3.156, 10.594], [10.354, 4.362, 9.993], [0.819, 9.331, 6.738], [6.69, 1.428, 12.325], [2.749, 7.837, 8.254], [1.814, 3.294, 6.173], [8.302, 7.88, 9.466], [1.036, 1.658, 12.316], [2.845, 8.83, 13.204], [7.803, 3.836, 11.949], [3.073, 5.618, 12.154], [6.019, 4.172, 6.561], [0.948, 5.666, 8.512], [6.038, 0.044, 11.734], [4.957, 0.554, 10.654], [9.992, 1.498, 7.66], [9.406, 8.903, 11.841], [1.41, 1.772, 5.763], [4.133, 3.67, 10.064], [2.364, 9.515, 6.288], [7.235, 5.285, 6.416], [4.125, 6.817, 12.5], [2.922, 2.665, 10.402], [0.515, 7.435, 9.899], [0.261, 5.919, 10.661], [7.915, 5.497, 11.776], [4.112, 3.984, 8.479], [5.928, 7.349, 8.426], [10.37, 1.303, 6.079], [7.015, 5.874, 10.464], [1.553, 5.894, 11.626], [1.483, 3.366, 7.771], [7.139, 9.689, 10.955], [3.904, 8.65, 10.694], [9.421, 6.026, 11.561], [3.816, 5.007, 10.864], [8.346, 4.826, 5.3], [7.794, 1.422, 18.72], [3.216, 5.413, 20.669], [10.215, 0.162, 20.666], [3.495, 2.072, 13.342], [6.715, 7.94, 20.479], [5.209, 1.029, 18.893], [4.668, 6.304, 18.414], [0.075, 9.932, 18.377], [4.676, 9.25, 17.933], [2.914, 5.599, 16.566], [1.675, 3.058, 15.514], [10.216, 3.939, 22.055], [1.406, 0.843, 18.956], [8.464, 2.645, 22.426], [4.407, 3.519, 15.366], [1.466, 1.276, 20.949], [6.998, 10.45, 16.505], [4.965, 7.898, 22.435], [3.216, 3.937, 22.052], [8.575, 2.322, 15.245], [4.967, 1.274, 20.949], [-0.078, 5.494, 16.625], [8.641, 9.276, 18.782], [2.966, 1.573, 17.049], [3.214, 2.686, 20.466], [8.797, 0.313, 15.703], [1.372, 7.196, 14.648], [1.469, 5.085, 22.486], [3.216, 0.159, 20.663], [8.466, 6.531, 20.966], [1.465, 2.645, 22.42], [5.668, 3.489, 18.141], [1.387, 5.107, 15.188], [8.466, 10.342, 22.483], [10.216, 5.415, 20.674], [5.362, 9.016, 15.993], [10.215, 9.194, 22.062], [8.752, 4.339, 15.818], [6.797, 8.133, 17.354], [4.966, 2.644, 22.421], [10.208, 2.69, 20.468], [8.647, 7.57, 17.332], [4.966, 5.084, 22.485], [2.977, 7.197, 17.88], [10.207, 7.942, 20.48], [8.463, 7.899, 22.441], [9.455, 0.14, 13.772], [6.714, 2.688, 20.466], [5.338, 9.418, 12.703], [8.465, 1.278, 20.952], [6.755, 9.933, 18.542], [4.968, 6.526, 20.963], [6.717, 3.937, 22.054], [8.794, 6.282, 18.777], [5.783, 7.361, 14.896], [1.394, 3.571, 18.168], [2.972, 1.27, 15.002], [3.216, 9.193, 22.058], [6.718, 5.413, 20.671], [1.467, 10.34, 22.48], [0.016, 4.805, 18.553], [4.965, 10.34, 22.481], [1.463, 7.898, 22.433], [8.468, 5.086, 22.487], [4.96, 4.766, 17.008], [3.275, 0.215, 18.424], [6.716, 9.192, 22.061], [1.408, 6.388, 18.836], [1.466, 6.528, 20.963], [6.717, 0.16, 20.666], [3.213, 7.938, 20.478], [9.016, 3.601, 17.695], [2.881, 4.731, 13.488], [9.842, 9.078, 16.574], [10.083, 4.463, 14.29], [1.941, 9.085, 18.044], [7.862, 8.678, 14.15], [1.916, 2.761, 17.038], [6.677, 4.535, 15.735], [4.53, 0.102, 15.221], [0.87, 9.931, 12.642], [3.893, 3.482, 13.802], [8.803, 9.366, 13.209], [5.789, 3.77, 14.774], [8.942, 2.098, 17.93], [9.684, 2.518, 13.241], [6.387, 2.367, 18.887], [9.876, 1.029, 17.272]]}, "run_times": ["melt and quench of 2 cells with the learned potential PET-MAD, 64 runs (160 atoms): 3,147 to 11,234 s each on 4 vCPUs (AMD EPYC, Intel Xeon).", "r²SCAN relaxation, 128 runs (160 atoms): 100 to 1,109 s each on 16 vCPUs (AMD EPYC, Intel Xeon).", "HSE06 single point, 4 runs (160 atoms): 388 to 697 s each on 16 vCPUs (AMD EPYC, Intel Xeon)."]}